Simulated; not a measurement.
{"formula": "ScSnTe", "space_group": "P4/nmm", "property": "electric field gradients and quadrupole couplings", "method": {"name": "r²SCAN+rVV10", "program": "dft", "known_error": "In our tests on 74 crystals, 83 quadrupole couplings of various elements lay typically 10% from the measured ones, and within 25% four times in five, though small ones can be far off."}, "notes": ["The gradients are for atoms at rest. Vzz is the tensor's principal value of largest size. A coupling is the size of eQVzz/h, for the isotope's tabulated quadrupole moment Q (Stone, IAEA, INDC(NDS)-0833, 2021).", "Spin–orbit coupling is left out, which can move the gradients at and beside Sn and Te. In our tests it moved some heavy elements' by next to nothing, and Bi's in Bi₂Se₃ by over half."], "caution": "Some of these results are doubtful; see the notes after them.", "values": {"sites": {"Sc": {"Vzz_1e21_V_per_m2": -0.51, "asymmetry": 0.0, "Vzz_axis": "along c (towards a neighbouring Te)", "isotope": "45Sc", "quadrupole_coupling_size_MHz": 2.73, "highest_NQR_line_MHz": 0.584}, "Sn": {"Vzz_1e21_V_per_m2": -16.0, "asymmetry": 0.0}, "Te": {"Vzz_1e21_V_per_m2": null}}}, "structure": {"origin_choice": 2, "cell": {"a": 4.076, "c": 8.995}, "sites": [["Sc", "2c", 0.25, 0.25, 0.2788], ["Sn", "2a", 0.75, 0.25, 0], ["Te", "2c", 0.25, 0.25, 0.6234]], "relaxed_in": "r²SCAN+rVV10", "starting_structure": "a calculated one from the Alexandria database"}, "ground_state": {"method": "r²SCAN+rVV10", "program": "dft", "energy_above_hull_meV_per_atom": 83, "magnetic_order": "none"}, "notes_on_the_results": {"notes": ["In 10²¹ V/m², Vzz comes out as −0.26 (asymmetry 0.00) at Te. That isn't given as a value, since it changes much with the k-points.", "At Sn, a coarser mesh of k-points may change the gradient by up to a quarter, or by 0.04 × 10²¹ V/m² where it is small."]}, "run_times": {"this_property": ["r²SCAN+rVV10 single point with electric field gradients (6 atoms, 2,700 k-points): 12 s on 16 vCPUs (AMD EPYC).", "r²SCAN+rVV10 single point with electric field gradients (6 atoms, 1,210 k-points): 19 s on 4 vCPUs (AMD EPYC).", "Together these used 4.5 vCPU-minutes."]}}